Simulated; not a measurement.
{"title": "Electromigration barriers: the Si adatom on reconstructed TiSi2(011)", "crystal": {"formula": "TiSi2", "structure": "C54", "space group": "Fddd (70)", "r²SCAN conventional cell's edges in Å, and its angles": [4.779, 8.228, 8.522, 90.0, 90.0, 90.0]}, "face": "A bare cut that is reconstructed in two of its own cells, with periods of 7.6 and 7.6 Å, at 51° and 51° to [-100]. That is the lowest such form that was found, 0.11 J/m² under the lowest in one cell in r²SCAN, without spin. The learned potentials PET-MAD and PET-OMat, and our earlier runs of defects on this face, proposed such forms, and DFT relaxed the likely ones. A wider reconstruction, or another cut or composition, may be lower still. It has Si outermost. Among ideal cuts another was lower. This one is richer in Si, so their order can reverse in a bulk that is short of Si. Those cuts are all between whole layers. A face with only part of its top layer wasn't among them, and can be lower.", "method": "Plane-wave PAW DFT, in a periodic slab of 160 atoms, 9.8 Å thick, with its lowest layers held, about 15 Å of vacuum and a dipole correction, at the perfect crystal's lattice at 0 K, with no spin–orbit coupling or zero-point energy. The learned potential PET-MAD proposed the starting structures, and gives none of the values. Structures and vibrations are r²SCAN's, without spin, with 0.25 eV of Gaussian smearing and k-points about 0.21 Å⁻¹ apart. Energies are single points on an interpolated mesh that is twice as fine, extrapolated from 0.15 eV of smearing to none, each with a search for lower electronic and magnetic states at 0.33 Å⁻¹. PBEsol and RPBE take those structures, scaled to their own volumes of the crystal. The smooth cutoff's middle is 360 eV in r²SCAN and 360 eV in the others. In our usual cell, of 120 sites, the defect came too near its own image, so the whole search was repeated in this wider one. The runs below include every cell's, and our tests of size began from the usual cells. The chemical potentials come from a bulk cell of 96 sites. The vibrations of form 2, the saddle of hop 7, the saddle of hop 8 and the saddle of hop 9 were run separately, in 70 minutes on an H100, and aren't among its listed runs.", "lab_check": "This method missed its lab check. The main method differed from 11 measured barriers of a metal's own adatom, on faces of Al, Cu, Ir, Rh and W, by 22% on average (9 too high), and gave no value for 1 more. Our limit for passing is 20%. Vacancies, formation energies and compounds' faces are unchecked.", "our_tests": "In r²SCAN, on pure metals, larger slabs moved 47 defects' easiest barriers on average by 5% of their mean size (0.29 eV at most, and 8 by over 10%), their formation energies by 10% (0.22 eV, and 22), and 39 activation energies by 4% (0.28 eV, and 7). Denser k-points moved barriers and activation energies by under 1% on average, and δD's prefactor by up to twofold. Compounds' faces weren't tested so. A search can miss a lower form or route. ", "about": "As this defect travels it carries 1 Si atom with it. A migration barrier is the highest saddle of the lowest route found on which the defect advances without end, over the lowest form that has the same atoms, which needn't lie on that route. How much it carries depends on its number too, so the activation energy adds its formation energy, with atoms taken from or given to the bulk. That is an effective energy at 300 °C, with the chemical potentials that the bulk's single defects set at the exact composition. δD is its number per area in equilibrium, with its vibrations' entropy, times its diffusion coefficient and an atom's volume, on a terrace with no steps or thermal expansion. Neither δD nor the activation energy is given where it forms for under 0.15 eV in this slab, since a face with so cheap a defect wouldn't stay in this form. Rates are from classical harmonic transition-state theory, with the forms in equilibrium with each other, and are poor for barriers under about 0.15 eV. All methods use r²SCAN's vibrations of all the free atoms, in which any mode under 1.0 THz counts as that, but for a saddle's unstable one. Diffusion is that of a walk on the listed hops. A hop with no prefactor of its own takes that of r²SCAN's limiting one, and a form with no vibrations of its own takes the entropy of r²SCAN's lowest. The walk's count of parallel paths can be threefold off. The temperatures stand for a working chip, an accelerated test and the hottest step in making its wiring, at zero pressure. The current's force isn't calculated here. Lengths are in Å, volumes in Å³, charges in e and moments in μB. Bader charges are rough, and are left out where the program found their basins unstable.", "search": {"about": "The potential tried the extra atom's hops, alone and in exchange with a neighbour. The defect could have at most two further misplaced atoms or empty sites, within about 5 Å, and no deeper than 1.6 Å, not counting any rise of the reconstruction. That width left out its displaced neighbours. It sought no saddle over 7 eV. r²SCAN screened the likely hops by single points, and refined the lowest routes by climbing-image elastic bands.", "on the potential": {"forms": 64, "elastic bands": 983}, "in r²SCAN": {"single points": 58, "relaxations": 19, "elastic bands": 17}}, "effective formation energy of its lowest form, eV": {"r²SCAN": -0.2, "PBEsol": -0.06, "RPBE": -0.19, "spread": "0.13 eV, or 89% of their mean size"}, "supercell": [[9.5573, -11.8455, 0.0], [9.5573, 11.8455, 0.0], [0.0, 0.0, 24.0]], "top layers of the clean face, in r²SCAN": {"Si": {"mean Bader charge": -0.25}}, "forms, with energies over each method's lowest": [{"form": 1, "energy, eV": {"r²SCAN": 0.0, "PBEsol": 0.0, "RPBE": 0.0}, "in r²SCAN": {"parts": [{"part": "Si adatom", "height over the top": -0.25, "straight beneath": "Ti, 5.6 down", "neighbours": {"Si": "1 at 2.38, 1 at 2.44, 1 at 2.46, 1 at 2.50, 1 at 2.95", "Ti": "1 at 2.93"}, "Bader charge": -0.07}], "dumbbell": "Si and Si share Si's site, 3.26 Å apart. Si and Si share Si's site, 2.95 Å apart.", "other atoms far off any site, with that distance": [["Si", 1.66], ["Si", 1.65], ["Si", 1.56]], "structure": {"elements, in order": "Si48Ti16Si65Ti32", "positions": [[9.5573, -11.125, 6.5], [4.7786, 0.7205, 6.5], [10.752, -8.1636, 6.5], [5.9733, 3.6819, 6.5], [10.752, -10.0207, 8.4235], [5.9733, 1.8248, 8.4235], [9.5573, -7.0593, 8.4235], [4.7786, 4.7862, 8.4235], [11.9466, -8.0596, 9.4596], [7.1679, 3.7859, 9.4596], [3.584, 0.8245, 9.4596], [8.3626, 0.8245, 9.4596], [14.3359, -5.2023, 6.5], [9.5572, 6.6433, 6.5], [15.5306, -2.2409, 6.5], [10.7519, 9.6047, 6.5], [15.5306, -4.098, 8.4235], [10.7519, 7.7476, 8.4235], [14.3359, -1.1366, 8.4235], [9.5572, 10.709, 8.4235], [16.7252, -2.1369, 9.4596], [2.3893, -2.1369, 9.4596], [8.3626, 6.7473, 9.4596], [13.1412, 6.7473, 9.4596], [4.7786, -5.2023, 6.5], [9.5572, -5.2023, 6.5], [5.9733, -2.2409, 6.5], [10.7519, -2.2409, 6.5], [5.9733, -4.098, 8.4235], [10.7519, -4.098, 8.4235], [4.7786, -1.1366, 8.4235], [9.5572, -1.1366, 8.4235], [7.1679, -2.1369, 9.4596], [11.9465, -2.1369, 9.4596], [8.3626, -5.0983, 9.4596], [13.1412, -5.0983, 9.4596], [9.5573, 0.7205, 6.5], [14.3359, 0.7205, 6.5], [10.752, 3.6819, 6.5], [15.5306, 3.6819, 6.5], [10.752, 1.8248, 8.4235], [15.5306, 1.8248, 8.4235], [9.5573, 4.7862, 8.4235], [14.3359, 4.7862, 8.4235], [11.9466, 3.7859, 9.4596], [7.1679, -8.0596, 9.4596], [13.1413, 0.8245, 9.4596], [17.9199, 0.8245, 9.4596], [3.584, 2.7533, 7.4618], [8.3626, 2.7533, 7.4618], [11.9466, -6.1308, 7.4618], [7.1679, 5.7147, 7.4618], [8.3626, 8.6761, 7.4618], [3.584, -3.1695, 7.4618], [16.7252, -0.2081, 7.4618], [2.3893, -0.2081, 7.4618], [8.3626, -3.1695, 7.4618], [13.1412, -3.1695, 7.4618], [7.1679, -0.2081, 7.4618], [11.9465, -0.2081, 7.4618], [13.1413, 2.7533, 7.4618], [8.3626, -9.0922, 7.4618], [11.9466, 5.7147, 7.4618], [7.1679, -6.1308, 7.4618], [13.1093, -6.9765, 11.4455], [8.3622, 4.8533, 11.3976], [2.3893, 1.949, 11.4367], [7.1723, 1.9337, 11.438], [9.5214, -10.9368, 12.4281], [4.761, 0.9076, 12.4591], [10.7392, -7.902, 12.3762], [5.9571, 3.8541, 12.4531], [10.6782, -9.9542, 14.2902], [6.0081, 2.0098, 14.3245], [10.6287, -7.6441, 14.7783], [4.8369, 5.145, 14.3254], [8.8935, -8.4049, 16.2472], [6.8422, 4.043, 15.2066], [8.5495, 1.2647, 15.3372], [17.8816, -1.0521, 11.4445], [3.604, -1.037, 11.4005], [7.1377, 7.8622, 11.4187], [11.9558, 7.8289, 11.4158], [14.3043, -5.0123, 12.4177], [9.4808, 6.8328, 12.2994], [15.5186, -1.9677, 12.3512], [10.768, 9.7553, 12.4223], [15.4127, -4.0861, 14.3388], [10.7482, 8.3302, 14.5007], [15.4402, -1.7489, 14.7499], [9.5574, 10.8871, 14.2374], [13.7278, -2.525, 16.2593], [1.1979, 0.073, 16.0105], [9.4124, 6.4596, 14.6167], [3.8452, -4.6517, 15.341], [8.3697, -1.0504, 11.3925], [13.1644, -1.0776, 11.4116], [7.1506, -3.9614, 11.4014], [11.9567, -4.0012, 11.4309], [4.76, -4.9618, 12.4515], [9.4864, -4.9952, 12.3218], [5.9994, -1.943, 12.3261], [10.7615, -2.038, 12.3873], [5.8852, -3.9917, 14.4164], [10.7606, -3.561, 14.3683], [5.9983, -1.6925, 14.6956], [9.6824, -0.781, 14.2764], [2.6239, -2.8478, 16.2289], [11.815, -1.6478, 15.2865], [9.3394, -5.3285, 14.6572], [13.3724, -4.6822, 15.414], [13.1296, 4.8917, 11.4408], [8.3649, -6.9905, 11.4264], [11.9415, 1.9442, 11.409], [16.7362, 1.9244, 11.4344], [9.5663, 0.9312, 12.388], [14.2816, 0.928, 12.3314], [10.7585, 3.9277, 12.3335], [15.5348, 3.8854, 12.4001], [10.6549, 1.8376, 14.3392], [15.5224, 2.3533, 14.3682], [10.6046, 4.1582, 14.7363], [14.3752, 5.0673, 14.2751], [8.8314, 3.417, 16.2194], [7.0064, -7.5346, 15.2676], [14.1567, 0.541, 14.6692], [8.6437, -10.6296, 15.4857], [3.3191, 1.1683, 15.5155], [3.812, -1.0809, 15.2806], [10.7626, -6.0235, 10.4308], [5.9637, 5.8152, 10.4322], [9.558, -9.0042, 10.4356], [4.7656, 2.8458, 10.4462], [3.5137, 2.9245, 13.5599], [8.4244, 3.0238, 13.3739], [2.3342, -0.0378, 13.3125], [7.2974, 0.0443, 13.4295], [15.5488, -0.0954, 10.4227], [1.1918, -0.0964, 10.4296], [14.3316, -3.0764, 10.4065], [9.5427, 8.7723, 10.4559], [8.2667, 8.8251, 13.5137], [3.5832, -2.8845, 13.4151], [7.1553, 5.9069, 13.3306], [11.9111, 5.9622, 13.495], [5.9831, -0.0752, 10.4302], [10.7645, -0.0952, 10.4092], [4.7722, -3.0671, 10.4317], [9.5486, -3.0791, 10.4308], [8.3256, -2.9555, 13.4539], [13.165, -2.9299, 13.4259], [7.12, -5.8679, 13.3199], [11.9283, -5.8493, 13.5292], [10.7722, 5.8253, 10.42], [5.9675, -6.021, 10.4373], [9.5554, 2.8533, 10.4004], [14.3189, 2.8576, 10.4356], [13.0752, 2.9536, 13.486], [8.3519, -8.8474, 13.4416], [11.9576, 0.0143, 13.3076], [16.7321, 0.0871, 13.5351]]}}}, {"form": 2, "energy, eV": {"r²SCAN": 0.02, "PBEsol": 0.01, "RPBE": 0.01}, "in r²SCAN": {"parts": [{"part": "Si adatom", "height over the top": -0.33, "straight beneath": "Ti, 5.5 down", "neighbours": {"Si": "1 at 2.31, 1 at 2.45, 1 at 2.53, 1 at 2.58", "Ti": "1 at 2.80"}}], "dumbbell": "Si and Si share Si's site, 2.58 Å apart.", "other atoms far off any site, with that distance": [["Si", 1.7], ["Si", 1.33]], "its vibrations' entropy over form 1's, in k": 0.4, "its share of these defects at 300 °C": 0.49}}, {"form": 3, "energy, eV": {"r²SCAN": 0.13, "PBEsol": 0.33, "RPBE": 0.22}, "in r²SCAN": {"parts": [{"part": "Si adatom", "height over the top": -0.18, "straight beneath": "Ti, 5.6 down", "neighbours": {"Si": "2 at 2.45, 1 at 2.53, 1 at 2.59", "Ti": "1 at 2.95"}}], "other atoms far off any site, with that distance": [["Si", 1.53], ["Si", 1.51], ["Si", 1.38], ["Si", 1.31], ["Si", 1.08]]}}, {"form": 4, "energy, eV": {"r²SCAN": 0.38, "PBEsol": 0.27, "RPBE": 0.35}, "in r²SCAN": {"parts": [{"part": "Si adatom", "height over the top": -0.26, "straight beneath": "Ti, 5.5 down", "neighbours": {"Si": "1 at 2.41, 1 at 2.44, 1 at 2.52, 1 at 2.85", "Ti": "1 at 2.79"}}], "other atoms far off any site, with that distance": [["Si", 1.68], ["Si", 1.34]]}}, {"form": 5, "energy, eV": {"r²SCAN": 0.41, "PBEsol": 0.3, "RPBE": 0.33}, "in r²SCAN": {"parts": [{"part": "Si adatom", "height over the top": -0.32, "straight beneath": "Ti, 5.5 down", "neighbours": {"Si": "1 at 2.29, 1 at 2.37, 1 at 2.47, 1 at 2.52", "Ti": "1 at 2.90"}}], "other atoms far off any site, with that distance": [["Si", 1.11]]}}, {"form": 6, "energy, eV": {"r²SCAN": 0.47, "PBEsol": 0.64, "RPBE": 0.49}, "in r²SCAN": {"parts": [{"part": "Si adatom", "height over the top": -0.88, "straight beneath": "Si, 3.9 down", "neighbours": {"Si": "2 at 2.33, 1 at 2.40, 1 at 2.41", "Ti": "1 at 2.67, 1 at 2.73"}}], "dumbbell": "Si and Si share Si's site, 2.32 Å apart.", "other atoms far off any site, with that distance": [["Si", 1.4], ["Si", 1.36], ["Si", 1.08], ["Si", 0.96]]}}, {"form": 7, "energy, eV": {"r²SCAN": 0.48, "PBEsol": 0.34, "RPBE": 0.38}, "in r²SCAN": {"parts": [{"part": "Si adatom", "height over the top": -0.25, "straight beneath": "Ti, 5.6 down", "neighbours": {"Si": "1 at 2.34, 1 at 2.39, 1 at 2.42, 1 at 2.48", "Ti": "1 at 2.93"}}]}}, {"form": 8, "energy, eV": {"r²SCAN": 0.5, "PBEsol": 0.34, "RPBE": 0.45}, "in r²SCAN": {"parts": [{"part": "Si adatom", "height over the top": -0.61, "straight beneath": "no atom", "neighbours": {"Si": "1 at 2.25, 1 at 2.38, 1 at 2.42", "Ti": "1 at 2.92"}}], "dumbbell": "Si and Si share Si's site, 2.38 Å apart.", "other atoms far off any site, with that distance": [["Si", 1.36], ["Si", 1.24], ["Si", 1.08]]}}, {"form": 9, "energy, eV": {"r²SCAN": 0.53, "PBEsol": 0.35, "RPBE": 0.47}, "in r²SCAN": {"parts": [{"part": "Si adatom", "height over the top": -0.33, "straight beneath": "Ti, 5.5 down", "neighbours": {"Si": "1 at 2.41, 1 at 2.51, 2 at 2.65, 1 at 2.68", "Ti": "1 at 2.78"}}], "other atoms far off any site, with that distance": [["Si", 1.69], ["Si", 1.17]]}}, {"form": 10, "energy, eV": {"r²SCAN": 0.56, "PBEsol": 0.42, "RPBE": 0.48}, "in r²SCAN": {"parts": [{"part": "Si adatom", "height over the top": -0.29, "straight beneath": "no atom", "neighbours": {"Si": "1 at 2.33, 2 at 2.45", "Ti": "1 at 2.83"}}]}}, {"form": 11, "energy, eV": {"r²SCAN": 0.59, "PBEsol": 0.41, "RPBE": 0.48}, "in r²SCAN": {"parts": [{"part": "Si adatom", "height over the top": -0.31, "straight beneath": "Ti, 5.5 down", "neighbours": {"Si": "1 at 2.41, 1 at 2.52, 1 at 2.60, 1 at 2.64", "Ti": "1 at 2.76"}}]}}, {"form": 12, "energy, eV": {"r²SCAN": 0.65, "PBEsol": 0.55, "RPBE": 0.6}, "in r²SCAN": {"parts": [{"part": "Si adatom", "height over the top": -0.34, "straight beneath": "Ti, 5.5 down", "neighbours": {"Si": "1 at 2.42, 1 at 2.47, 1 at 2.61, 1 at 2.70", "Ti": "1 at 2.69"}}], "other atoms far off any site, with that distance": [["Si", 1.46]]}}, {"form": 13, "energy, eV": {"r²SCAN": 0.7, "PBEsol": 0.68, "RPBE": 0.61}, "in r²SCAN": {"parts": [{"part": "Si adatom", "height over the top": -0.62, "straight beneath": "no atom", "neighbours": {"Si": "2 at 2.32, 1 at 2.37, 1 at 2.39", "Ti": "1 at 2.71"}}], "dumbbell": "Si and Si share Si's site, 2.37 Å apart.", "other atoms far off any site, with that distance": [["Si", 1.31], ["Si", 0.61]]}}, {"form": 14, "energy, eV": {"r²SCAN": 0.82, "PBEsol": 0.7, "RPBE": 0.69}, "in r²SCAN": {"parts": [{"part": "Si adatom", "height over the top": -0.57, "straight beneath": "Si, 4.2 down", "neighbours": {"Si": "1 at 2.28, 1 at 2.32, 1 at 2.41, 1 at 2.55", "Ti": "1 at 2.75, 1 at 2.88"}}], "other atoms far off any site, with that distance": [["Si", 0.95], ["Si", 0.83]]}}], "hops, with energies likewise": [{"hop": 1, "from form": 5, "to form": 7, "moves": ["Si goes 0.96 Å, from off the sites to Si's site"], "saddle, eV": {"r²SCAN": 0.52, "PBEsol": 0.35, "RPBE": 0.41}}, {"hop": 2, "from form": 8, "to form": 6, "moves": ["Si goes 1.33 Å", "Si goes 1.02 Å, from Si's site to off the sites"], "saddle, eV": {"r²SCAN": 0.64, "PBEsol": 0.58, "RPBE": 0.57}}, {"hop": 3, "from form": 9, "to form": 8, "moves": ["Si goes 1.86 Å", "Si goes 1.32 Å, from Si's site to off the sites"], "saddle, eV": {"r²SCAN": 0.7, "PBEsol": 0.6, "RPBE": 0.62}}, {"hop": 4, "from form": 10, "to form": 8, "moves": ["Si goes 1.36 Å", "Si goes 1.24 Å, from Si's site to off the sites", "Si goes 1.22 Å, from Si's site to off the sites", "Si goes 1.07 Å, from Si's site to off the sites"], "saddle, eV": {"r²SCAN": 0.78, "PBEsol": 0.49, "RPBE": 0.63}}, {"hop": 5, "from form": 12, "to form": 4, "moves": ["Si goes 1.48 Å, from Si's site to off the sites"], "saddle, eV": {"r²SCAN": 0.79, "PBEsol": 0.67, "RPBE": 0.72}}, {"hop": 6, "from form": 6, "to form": 13, "moves": ["Si goes 1.38 Å, from off the sites to Si's site", "Si goes 1.24 Å, from off the sites to Si's site", "Si goes 1.11 Å, from off the sites to Si's site"], "saddle, eV": {"r²SCAN": 0.82, "PBEsol": 0.84, "RPBE": 0.73}}, {"hop": 7, "from form": 11, "to form": 9, "moves": ["Si goes 1.68 Å, from Si's site to off the sites", "Si goes 1.17 Å, from Si's site to off the sites"], "saddle, eV": {"r²SCAN": 0.97, "PBEsol": 0.76, "RPBE": 0.82}, "r²SCAN Vineyard prefactor from form 1, THz": 52.0}, {"hop": 8, "from form": 10, "to form": 7, "moves": ["Si goes 1.85 Å"], "saddle, eV": {"r²SCAN": 0.97, "PBEsol": 0.75, "RPBE": 0.82}, "r²SCAN Vineyard prefactor from form 1, THz": 88.0}, {"hop": 9, "from form": 5, "to form": 14, "moves": ["Si goes 1.85 Å, from off the sites to Si's site"], "saddle, eV": {"r²SCAN": 0.98, "PBEsol": 0.88, "RPBE": 0.83}, "r²SCAN Vineyard prefactor from form 1, THz": 160.0}, {"hop": 10, "from form": 12, "to form": 11, "moves": ["Si goes 1.51 Å, from off the sites to Si's site"], "saddle, eV": {"r²SCAN": 1.01, "PBEsol": 0.81, "RPBE": 0.86}}, {"hop": 11, "from form": 11, "to form": 14, "moves": ["Si goes 1.9 Å, from off the sites to Si's site", "Si goes 1.69 Å, from Si's site to off the sites"], "saddle, eV": {"r²SCAN": 1.0, "PBEsol": 0.9, "RPBE": 0.84}, "r²SCAN Vineyard prefactor from form 1, THz": 250.0}], "directions": {"along [-100]": {"note": "In r²SCAN the lowest routes run no nearer than 51° to this direction, and count by their component. To go straight that way takes a higher hop.", "the hops in one period of r²SCAN's route, each in some orientation and sense": [11, 9, 1, 8, 4, 3, 7], "limiting hop": {"r²SCAN": 11, "PBEsol": 11, "RPBE": 11}, "migration barrier, eV": {"r²SCAN": 1.0, "PBEsol": 0.9, "RPBE": 0.84, "spread": "0.17 eV, or 18% of their mean size"}, "form 1 isn't on this route, whose barrier from its own lowest form is, in eV": {"r²SCAN": 0.6, "PBEsol": 0.59, "RPBE": 0.51}, "rates": {"r²SCAN unstable mode, i THz": 2.9, "r²SCAN Vineyard prefactor from form 1, in the fixed cell, THz": 250.0, "log10 of the passages over one such saddle each way, per second, over the number of defects in the lowest form": {"100 °C": {"r²SCAN": 0.9, "PBEsol": 2.3, "RPBE": 3.1, "spread": 2.2}, "300 °C": {"r²SCAN": 5.6, "PBEsol": 6.5, "RPBE": 7.0, "spread": 1.4}, "400 °C": {"r²SCAN": 6.9, "PBEsol": 7.7, "RPBE": 8.1, "spread": 1.2}}}, "log10 of the defect's own diffusion coefficient at 300 °C, in cm²/s": {"r²SCAN": -10.2, "PBEsol": -8.8, "RPBE": -8.8}, "limiting saddle, in r²SCAN": {"moving atoms": [{"element": "Si", "off the straight line": 0.69, "neighbours": {"Si": "1 at 2.37, 1 at 2.39, 1 at 2.45"}, "Bader charge": 0.14}, {"element": "Si", "off the straight line": 0.11, "neighbours": {"Si": "1 at 2.34, 1 at 2.37, 1 at 2.67, 1 at 2.75", "Ti": "2 at 2.60"}, "Bader charge": -0.44}], "structure": {"elements, in order": "Si48Ti16Si65Ti32", "positions": [[9.5573, -11.125, 6.5], [4.7786, 0.7205, 6.5], [10.752, -8.1636, 6.5], [5.9733, 3.6819, 6.5], [10.752, -10.0207, 8.4235], [5.9733, 1.8248, 8.4235], [9.5573, -7.0593, 8.4235], [4.7786, 4.7862, 8.4235], [11.9466, -8.0596, 9.4596], [7.1679, 3.7859, 9.4596], [3.584, 0.8245, 9.4596], [8.3626, 0.8245, 9.4596], [14.3359, -5.2023, 6.5], [9.5572, 6.6433, 6.5], [15.5306, -2.2409, 6.5], [10.7519, 9.6047, 6.5], [15.5306, -4.098, 8.4235], [10.7519, 7.7476, 8.4235], [14.3359, -1.1366, 8.4235], [9.5572, 10.709, 8.4235], [16.7252, -2.1369, 9.4596], [2.3893, -2.1369, 9.4596], [8.3626, 6.7473, 9.4596], [13.1412, 6.7473, 9.4596], [4.7786, -5.2023, 6.5], [9.5572, -5.2023, 6.5], [5.9733, -2.2409, 6.5], [10.7519, -2.2409, 6.5], [5.9733, -4.098, 8.4235], [10.7519, -4.098, 8.4235], [4.7786, -1.1366, 8.4235], [9.5572, -1.1366, 8.4235], [7.1679, -2.1369, 9.4596], [11.9465, -2.1369, 9.4596], [8.3626, -5.0983, 9.4596], [13.1412, -5.0983, 9.4596], [9.5573, 0.7205, 6.5], [14.3359, 0.7205, 6.5], [10.752, 3.6819, 6.5], [15.5306, 3.6819, 6.5], [10.752, 1.8248, 8.4235], [15.5306, 1.8248, 8.4235], [9.5573, 4.7862, 8.4235], [14.3359, 4.7862, 8.4235], [11.9466, 3.7859, 9.4596], [7.1679, -8.0596, 9.4596], [13.1413, 0.8245, 9.4596], [17.9199, 0.8245, 9.4596], [3.584, 2.7533, 7.4618], [8.3626, 2.7533, 7.4618], [11.9466, -6.1308, 7.4618], [7.1679, 5.7147, 7.4618], [8.3626, 8.6761, 7.4618], [3.584, -3.1695, 7.4618], [16.7252, -0.2081, 7.4618], [2.3893, -0.2081, 7.4618], [8.3626, -3.1695, 7.4618], [13.1412, -3.1695, 7.4618], [7.1679, -0.2081, 7.4618], [11.9465, -0.2081, 7.4618], [13.1413, 2.7533, 7.4618], [8.3626, -9.0922, 7.4618], [11.9466, 5.7147, 7.4618], [7.1679, -6.1308, 7.4618], [13.1199, -6.9692, 11.4426], [8.3546, 4.8483, 11.4215], [2.3735, 1.9513, 11.4196], [7.1726, 1.9378, 11.41], [9.5427, -10.9265, 12.4206], [4.708, 0.932, 12.2941], [10.7463, -7.9048, 12.3552], [5.9501, 3.821, 12.4999], [10.6461, -10.0019, 14.354], [6.0809, 2.4422, 14.5826], [10.6674, -7.67, 14.7578], [4.7726, 5.1073, 14.364], [8.9558, -8.4732, 16.2552], [7.7529, 4.4508, 15.4249], [4.6568, 0.5881, 14.6065], [8.4737, 1.1387, 15.4388], [17.9019, -1.0533, 11.4513], [3.6005, -1.0791, 11.4167], [7.1536, 7.86, 11.4332], [11.9573, 7.8531, 11.4297], [14.3063, -4.9874, 12.407], [9.4948, 6.8275, 12.3714], [15.5267, -1.9858, 12.3478], [10.7592, 9.8078, 12.3971], [15.4027, -4.1143, 14.3696], [10.7346, 8.2747, 14.3968], [15.4303, -1.7709, 14.7483], [9.6641, 11.0139, 14.3253], [13.7274, -2.5652, 16.2582], [2.2666, -1.6569, 15.2958], [9.4005, 6.4237, 14.7119], [3.8717, -4.7063, 15.4064], [8.3388, -1.0459, 11.4457], [13.1558, -1.0713, 11.418], [7.1548, -3.9708, 11.4189], [11.9542, -3.9927, 11.4231], [4.7738, -4.9935, 12.4212], [9.4974, -4.9937, 12.3297], [5.9658, -1.9843, 12.3494], [10.7557, -2.0423, 12.405], [5.8915, -4.0627, 14.3446], [10.7669, -3.5791, 14.3807], [5.8668, -1.7263, 14.749], [9.655, -0.8239, 14.329], [4.1772, -2.5425, 16.2562], [11.8203, -1.6593, 15.3026], [9.3809, -5.384, 14.6614], [13.3184, -4.7011, 15.3909], [13.1308, 4.8853, 11.4372], [8.3845, -7.0011, 11.4148], [11.9322, 1.9406, 11.419], [16.7348, 1.9195, 11.4328], [9.5376, 0.9271, 12.3839], [14.2792, 0.92, 12.3267], [10.7684, 3.9607, 12.3092], [15.5421, 3.8815, 12.3919], [10.6172, 1.831, 14.3287], [15.5453, 2.344, 14.3731], [10.8282, 4.1362, 14.6822], [14.452, 5.0931, 14.3133], [9.4222, 3.0824, 16.3173], [7.0522, -7.5757, 15.2851], [14.171, 0.5356, 14.6625], [8.6225, -10.6381, 15.4118], [5.6085, 4.0711, 16.3535], [10.7691, -6.02, 10.4216], [5.9686, 5.8166, 10.4368], [9.5547, -8.9981, 10.409], [4.7703, 2.8569, 10.4515], [3.5153, 2.9476, 13.5253], [8.4357, 2.9742, 13.4004], [2.3881, 0.0128, 13.3189], [7.1386, 0.084, 13.4879], [15.5467, -0.0989, 10.423], [1.1917, -0.0958, 10.4254], [14.3336, -3.075, 10.4091], [9.5405, 8.7657, 10.4509], [8.2923, 8.8788, 13.5096], [3.6021, -2.9385, 13.4352], [7.147, 5.894, 13.3576], [11.9611, 6.0125, 13.5134], [5.9925, -0.0979, 10.415], [10.7521, -0.1015, 10.4171], [4.7747, -3.0732, 10.4049], [9.5418, -3.0671, 10.4422], [8.2987, -2.9524, 13.4977], [13.1594, -2.9216, 13.4188], [7.1698, -5.9097, 13.3094], [11.9295, -5.8484, 13.4888], [10.7636, 5.8347, 10.4254], [5.9722, -6.0188, 10.4261], [9.5502, 2.8507, 10.412], [14.3216, 2.8506, 10.4396], [13.0906, 2.9607, 13.4699], [8.3849, -8.8636, 13.4296], [11.9378, 0.0128, 13.3331], [16.7245, 0.0593, 13.5244]]}}}, "across [-100]": {"note": "In r²SCAN the lowest routes run no nearer than 39° to this direction, and count by their component. To go straight that way takes a higher hop.", "the hops in one period of r²SCAN's route, each in some orientation and sense": [11, 9, 1, 8, 4, 3, 7], "limiting hop": {"r²SCAN": 11, "PBEsol": 11, "RPBE": 11}, "energies and rates": "the same as along [-100]", "log10 of the defect's own diffusion coefficient at 300 °C, in cm²/s": {"r²SCAN": -10.0, "PBEsol": -8.7, "RPBE": -8.7}}}, "in a cell of 120 sites, which isn't used": {"effective formation energy, eV": {"r²SCAN": -0.19, "PBEsol": -0.05, "RPBE": -0.18}, "migration barrier, eV": {"along [-100]": {"r²SCAN": 1.21, "PBEsol": 1.1, "RPBE": 1.08}, "across [-100]": {"r²SCAN": 1.21, "PBEsol": 1.1, "RPBE": 1.08}}}, "for reference, copper's adatom on (111), calculated alike": {"migration barrier, eV": {"r²SCAN": 0.05, "PBEsol": 0.05, "RPBE": 0.05}, "activation energy, with its formation, eV": {"r²SCAN": 0.94, "PBEsol": 0.99, "RPBE": 0.75}}, "doubts": ["Some of these results are doubtful; see the notes after them."], "notes_on_the_results": {"doubts": ["The potential's search left paths untried or unsettled that might be lower.", "On the potential it also had a lower form that was too wide, deep or tangled to be followed.", "From r²SCAN with 120 sites to r²SCAN with the 160 that are used, its barrier along [-100] goes from 1.21 to 1.00 eV and its barrier across [-100] goes from 1.21 to 1.00 eV. That may come from the cell, or from a form or route that one search missed.", "In r²SCAN the Si adatom on (011) forms for under 0.15 eV, so in equilibrium this face wouldn't stay in this form."]}, "run_times": ["r²SCAN relaxation of the crystal, and its stresses in each functional, in the DFT code (6 atoms): 114 s on 16 vCPUs (AMD EPYC).", "r²SCAN relaxation of the clean face in the DFT code (40 atoms): 15 s on 16 vCPUs (AMD EPYC).", "r²SCAN relaxation, 37 runs (120 to 161 atoms): 9 to 23 s each on one H100.", "r²SCAN single point, with a search for lower electronic states, in the DFT code, 54 runs (120 to 161 atoms): 20 to 36 s each on one H100.", "PBEsol single point, with a search for lower electronic states, in the DFT code, 54 runs (120 to 161 atoms): 14 to 24 s each on one H100.", "RPBE single point, with a search for lower electronic states, in the DFT code, 54 runs (120 to 161 atoms): 15 to 26 s each on one H100.", "r²SCAN vibrations in the DFT code, 2 runs (120 to 160 atoms): 204 to 255 s each on one H100.", "search for forms and paths on a learned potential, 2 runs (121 to 161 atoms): 9,303 to 20,526 s each on 16 vCPUs (AMD EPYC 9755, Intel Xeon).", "r²SCAN single points on proposed structures in the DFT code, 20 runs (121 to 161 atoms): 13 to 26 s each on one H100.", "r²SCAN climbing-image elastic band in the DFT code, 36 runs (121 to 161 atoms): 24 to 52 s each on one H100.", "r²SCAN vibrations, for some of the atoms, in the DFT code, 24 runs (121 to 161 atoms): 117 to 171 s each on one H100.", "search for forms and paths on a learned potential (161 atoms): 10,600 s on 32 vCPUs (AMD EPYC 9755)."]}